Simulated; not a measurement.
{"formula": "RbMn2Br6", "space_group": "C2/m", "property": "refractive index and optical absorption", "method": {"name": "r²SCAN+U+rVV10 by independent particles, moved to HSE06's gap, without excitons, local fields, phonons or spin–orbit coupling", "program": "dft", "known_error": "We have no test on magnets, and in our tests on 54 other crystals with direct gaps over 1.2 eV, it missed the refractive index measured below the gap by 3% on average."}, "notes": ["HSE06 can hold up moments and open a false gap in a compound that is really a metal, as many with one d electron or a mixed valence are.", "The onsets share the error of HSE06's gap. We have no test on such magnets, and in our tests on 44 magnetic insulators of 3d metals HSE06 missed the measured gap by 0.7 eV on average.", "The remaining notes are on the crystal's structure and ground state.", "In our tests on five chlorides and bromides, the gap in r²SCAN with a U was up to 1.5 eV too narrow.", "r²SCAN+U+rVV10 can choose the wrong magnetic order, or give one to a crystal that really has none."], "caution": "Some of these results are doubtful; see the notes after them.", "values": {"refractive_index_at_long_wavelengths": 2.37, "electronic_permittivity": 5.62, "refractive_index_at_589_nm": 1.94, "refractive_index_at_589_nm_by_polarisation": {"at 49° from c": 1.69, "nearly perpendicular to the ac plane": 1.8, "at 23° from a": 2.29}, "birefringence_at_long_wavelengths": 1.199, "birefringence_at_589_nm": 0.595, "abbe_number": null, "onset_of_direct_absorption_at_1_per_μm_eV": 0.74, "onset_above_band_gap_eV": 0.03, "onset_of_direct_absorption_at_10_per_μm_eV": 0.77, "direct_absorption_at_589_nm_per_μm": 6.9, "efficiency_of_an_ideal_solar_cell_0.5_μm_thick_by_direct_absorption_percent": 17.2}, "structure": {"cell": {"a": 11.942, "b": 5.665, "c": 10.148, "beta": 116.2}, "sites": [["Rb", "2a", 0, 0, 0], ["Mn", "4i", 0.1801, 0, 0.5769], ["Br", "4i", 0.0159, 0, 0.6744], ["Br", "4i", 0.3152, 0, 0.4393], ["Br", "4i", 0.3424, 0, 0.8353]], "relaxed_in": "r²SCAN+U+rVV10 (U = 1.7 eV on Mn)", "starting_structure": "a calculated one from the Alexandria database"}, "ground_state": {"method": "r²SCAN+U+rVV10", "program": "dft", "energy_above_hull_meV_per_atom": 91, "magnetic_order": "antiferromagnetic"}, "notes_on_the_results": {"notes": ["Every transition is moved up by 0.40 eV, which makes the least direct gap 0.74 eV, as in HSE06. The band gap in HSE06 is 0.71 eV, and without phonons nothing is absorbed between the two.", "The transition across r²SCAN+U+rVV10's least direct gap is weak: its Kane energy 2|p|²/m is 0.02 eV, as a mean over polarisations. No transition at that point up to 3.0 eV higher has a mean Kane energy of 1 eV. But absorption is strong just above that gap, so the transition across the least direct gap doesn't describe the edge.", "Some polarisation reaches 1 per μm at 0.74 eV, but from 1.04 to 1.24 eV none does, and only at 1.34 eV do they all. The first polarisation lies nearly perpendicular to the bc plane and the last at 7° from b, 82° apart. In between, the strongest absorption falls back to 0.00 per μm, at 1.07 eV.", "Up to 8 eV, the mean ε₂, smoothed by 0.1 eV, has 5 peaks, of which the lowest in energy and the most prominent are 5.9 at 0.8 eV, 3.2 at 1.6 eV, 3.6 at 2.4 eV and 3.0 at 5.1 eV.", "Light of 589 nm lies above the direct gap, so the index there is the real part of a complex one, which we haven't tested and which can change fast with the wavelength. The mean index doesn't rise from 656 nm to 486, where it is 1.91 and 1.39, so it has no Abbe number.", "Sunlight (AM1.5G) offers 60.3 mA/cm² above the band gap of 0.71 eV, of which a film 500 nm thick on a mirror, with no reflection at its front, absorbs 44.3. With only the radiative loss of a perfect absorber with that gap, a film's efficiency would be 17.2%. That is as uncertain as the absorption near the edge.", "The shift exceeds the gap that it corrects, so the strength of the absorption near the edge is uncertain. Where that absorption is strong, the index is uncertain too, even at long wavelengths. In a magnet one shift for all transitions is crude, and those within an ion's own shell, which colour many such crystals, are missing. Its magnetic order, with its orbitals, has less symmetry than the given structure, and so adds to any difference between polarisations. Domains, or warmth, would average that part out.", "A weaker band lies below the main absorption, and the onset at 1 per μm may be either's."]}, "run_times": {"this_property": ["HSE06 single point with band energies, 2 runs (18 atoms, 12 k-points, bands at 6 k-points, spin-polarised): 36 to 48 s each on 32 vCPUs.", "PBEsol+U single point, 2 runs (18 atoms, 6 k-points, spin-polarised): 11 to 17 s each on 4 vCPUs (Intel Xeon).", "PBEsol+U search for the lowest filling of the orbitals (18 atoms, 6 k-points, spin-polarised, light settings): 16 s on 4 vCPUs (Intel Xeon).", "r²SCAN+U+rVV10 single point with independent-particle optics (18 atoms, 192 k-points, 96-point k-mesh for the optics, 207 bands, k·p interpolation between the k-points, spin-polarised): 2.2 min on 16 vCPUs (Intel Xeon).", "r²SCAN+U+rVV10 single point with independent-particle optics (18 atoms, 192 k-points, 1 k-point for the optics, 45 empty bands, spin-polarised): 4.2 min on 16 vCPUs (Intel Xeon).", "Together these used 2.5 vCPU-hours."]}}